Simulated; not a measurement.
{"molecule": "Hf(OMe)4(NHMe2)", "what": "The cross section and rate for the ionisation of (dimethylamine)tetramethoxohafnium by electrons, with its polarisability, in the gas", "formula": "C6H19HfNO4", "ligands": {"OMe": "methoxo", "NHMe2": "dimethylamine"}, "about": "Each species is calculated as one molecule in vacuum, in its lowest form found. Molecules are chosen to fill series, and some have never been made.", "series": ["The ions of M(OMe)4(NHMe2), in the gas", "The ions of Hf(NHMe2)X4, in the gas", "The ions of Hf(OMe)4L (L neutral), in the gas"], "method": {"structure": "The lowest form found of the neutral, a singlet, from starts that the learned potential OrbMol-v2 proposed. It was relaxed in ωB97X-D3(BJ), in PySCF.", "cross_section": "The binary-encounter-Bethe (BEB) model of Kim and Rudd (Phys. Rev. A 50, 3954), a formula with no fitted constant, on the binding and kinetic energies of Hartree–Fock orbitals from PySCF 2.15.1. Those are in def2-TZVP. The level with the largest share (98%) of the orbital that ωB97X-D3(BJ)'s ion lacks is moved to ωB97M-V's vertical ionisation energy, as is any that lies above that, and the others keep Hartree–Fock's energies, which are often too deep. The rates depend strongly on those levels, so they're rougher than the peak. It's the total over all the ions that a collision gives, but leaves out excitation followed by autoionisation. Orbitals of like energies are listed together. Atoms beyond Ne have that basis uncontracted, and SBKJC core potentials, after Huo and Kim (Chem. Phys. Lett. 319, 576). Ionisation from those cores is left out.", "on_G₀W₀'s_levels": "The same sum, on ωB97X-D3(BJ)'s orbitals in that basis, with their binding energies from PySCF's G₀W₀ (density-fitted, by analytic continuation), and with no level moved. Each estimates a band of the photoelectron spectrum, without spin–orbit coupling, though beyond about 20 eV a real band often breaks up into satellites. Levels that DFT puts deeper than 40 eV only keep DFT's energies, and are marked so. A level's make-up is Löwdin's, in the free atoms' orbitals.", "dipole_and_polarisability": "ωB97M-V without its VV10 term, in PySCF, with all electrons in x2c-TZVPPall and diffuse functions. The polarisability is the electronic part alone, from the dipole in small static fields."}, "checks_against_measurements": ["On 1 measured peak cross section of a transition metal's compound, BEB on Hartree–Fock's levels is off by 0.30 Å² (2.0%), but that is too few to judge. BEB on G₀W₀'s levels is off by 9.7%.", "The rates, and the cross sections away from the peak, aren't checked.", "On 23 measured first photoelectron bands of transition metals' compounds (mostly closed shells), G₀W₀ is off by a mean of 0.25 eV (2.6%) and at most 0.7 eV, which passes the limit of 5% that was set beforehand. Their deeper levels aren't checked.", "On 16 measured polarisabilities (of hydrides, halides, three metallocenes and OsO4), ωB97M-V is off by a mean of 0.31 Å³ (3.6%), which passes the limit of 6% that was set beforehand, as do its trends. It had no case like this one, so this counts as unchecked."], "vertical_ionisation_energy_eV": {"ωB97M-V": 9.26, "PBE0-D3(BJ)": 8.61, "r²SCAN-D4": 8.16, "B2GP-PLYP-D3(BJ)": 9.07}, "Hartree–Fock_orbitals_[binding_eV,kinetic_eV,electrons]": [[11.0, 54.3, 6, "moved to the ionisation energy"], [11.5, 49.9, 6], [12.0, 45.6, 6], [14.3, 33.1, 4], [15.1, 27.9, 2], [15.7, 45.5, 6], [16.0, 34.5, 6], [16.4, 36.1, 8], [16.4, 50.5, 2], [16.7, 41.2, 2], [16.8, 34.7, 2], [17.7, 30.6, 2], [18.8, 31.9, 2], [24.0, 41.9, 10], [26.2, 37.1, 2], [33.6, 47.8, 2], [34.8, 70.3, 8], [44.6, 43.3, 6], [80.9, 33.1, 2], [306.3, 436.0, 12], [424.2, 601.9, 2], [558.0, 794.4, 8]], "BEB_cross_section_Å²": {"10 eV": 0.245, "12 eV": 1.05, "15 eV": 3.35, "20 eV": 9.11, "30 eV": 18.5, "50 eV": 27.1, "70 eV": 29.5, "100 eV": 29.4, "200 eV": 24.2, "500 eV": 14.6, "1000 eV": 8.92}, "its_peak": {"eV": 82, "Å²": 29.8}, "BEB_rate_coefficient_for_Maxwellian_electrons_m³_per_s": {"kT = 2 eV": {"value": 6.3e-16, "with_the_methods'_highest_and_lowest_ionisation_energies": [6.3e-16, 1.1e-15]}, "kT = 3 eV": {"value": 5e-15, "with_the_methods'_highest_and_lowest_ionisation_energies": [5e-15, 6.9e-15]}, "kT = 5 eV": {"value": 3.4e-14, "with_the_methods'_highest_and_lowest_ionisation_energies": [3.4e-14, 4e-14]}, "kT = 10 eV": {"value": 1.9e-13, "with_the_methods'_highest_and_lowest_ionisation_energies": [1.9e-13, 2e-13]}}, "on_G₀W₀'s_levels": {"G₀W₀_levels_[binding_eV,kinetic_eV,electrons,make-up]": [[9.5, 57.9, 6, "77% O 2p"], [10.2, 52.8, 6, "64% O 2p"], [10.6, 49.0, 4, "54% O 2p"], [10.9, 43.9, 2, "45% N 2p, 20% H 1s"], [13.5, 33.5, 4, "48% C 2p, 36% H 1s"], [14.3, 28.7, 2, "59% C 2p, 37% H 1s"], [14.3, 46.9, 4, "42% O 2p, 32% C 2p"], [14.4, 41.5, 2, "39% C 2p, 34% O 2p"], [14.8, 34.9, 10, "46% C 2p, 25% O 2p"], [14.9, 52.0, 2, "51% O 2p, 26% C 2p"], [15.1, 32.7, 4, "46% C 2p, 24% O 2p"], [15.2, 42.0, 2, "41% O 2p, 34% C 2p"], [15.6, 35.9, 2, "45% C 2p, 27% N 2p"], [16.2, 30.6, 2, "43% C 2p, 21% N 2p"], [17.3, 32.6, 2, "34% N 2p, 34% C 2p"], [21.4, 41.0, 2, "34% H 1s, 30% C 2s"], [21.4, 44.3, 8, "35% C 2s, 32% H 1s"], [23.3, 38.3, 2, "48% C 2s, 30% H 1s"], [28.9, 49.1, 2, "46% N 2s, 20% C 2s"], [29.4, 70.3, 8, "62% O 2s"], [40.3, 43.0, 6, "95% Hf 5p", "DFT's"], [72.4, 33.6, 2, "97% Hf 5s", "DFT's"], [280.3, 435.6, 12, "99% C 1s", "DFT's"], [393.0, 601.4, 2, "100% N 1s", "DFT's"], [521.7, 793.8, 8, "100% O 1s", "DFT's"]], "BEB_cross_section_Å²": {"10 eV": 0.13, "12 eV": 1.62, "15 eV": 4.47, "20 eV": 11.7, "30 eV": 22.3, "50 eV": 31.4, "70 eV": 33.7, "100 eV": 33.3, "200 eV": 27.0, "500 eV": 16.2, "1000 eV": 9.86}, "its_peak": {"eV": 79, "Å²": 33.9}, "BEB_rate_coefficient_for_Maxwellian_electrons_m³_per_s": {"kT = 2 eV": 8.2e-16, "kT = 3 eV": 6.6e-15, "kT = 5 eV": 4.3e-14, "kT = 10 eV": 2.3e-13}, "agreement": "Its first level, at 9.53 eV, is 3% above ωB97M-V's vertical ionisation energy. Its peak is 14% above that on Hartree–Fock's levels, and its rate at kT = 3 eV is 31% above theirs."}, "in_ωB97M-V": {"dipole_moment_D": 1.48, "mean_polarisability_Å³": 21.6}, "atoms_in_ωB97X-D3(BJ)_Å": "Hf 0.000 0.000 0.000; C -0.819 2.718 -1.427; O -0.244 1.446 -1.334; H -1.301 3.022 -0.478; H -0.055 3.478 -1.675; H -1.588 2.745 -2.221; C 2.492 0.112 1.963; O 1.820 -0.174 0.770; H 1.815 0.544 2.724; H 3.311 0.836 1.789; H 2.942 -0.804 2.391; C -2.215 -2.236 0.452; O -1.118 -1.631 -0.168; H -2.604 -1.626 1.290; H -1.942 -3.229 0.856; H -3.042 -2.385 -0.268; C -1.548 1.387 2.604; O -0.897 0.816 1.515; H -1.712 0.642 3.405; H -2.535 1.790 2.310; H -0.956 2.218 3.030; C 0.237 -1.139 -3.048; N 1.115 -1.028 -1.872; C 1.725 -2.318 -1.515; H 0.769 -1.567 -3.916; H -0.150 -0.144 -3.300; H -0.608 -1.792 -2.787; H 1.854 -0.360 -2.076; H 2.275 -2.760 -2.364; H 0.924 -3.005 -1.208; H 2.406 -2.167 -0.667", "run_times": ["ωB97X-D3(BJ) relaxations of a neutral species, with its vibrations, and its single points in four functionals and with spin–orbit coupling, and its ions at that structure, its Hartree–Fock orbitals and its dipole in small fields, in PySCF (31 atoms): 3,082 s on 16 vCPUs (AMD EPYC).", "ωB97X-D3(BJ) single points of a neutral and its cation, with the neutral's Hartree–Fock orbitals and G0W0 levels, in PySCF (31 atoms): 324 s on 16 vCPUs (Intel Xeon)."]}